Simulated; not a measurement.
{"stack_from_the_bottom_up": "Mo(001) | Al-terminated CuAl2(001)", "subject": "The electrical resistance and the adhesion of a clean, sharp join of two conductors, as at the floor of a via in a chip's wiring.", "series": ["Sharp joins of CuAl2 and Mo (what changes is their faces or their orientation, and with those the strains of the match)", "Sharp joins with Mo(001) (what changes is the other conductor, and with it the match of the lattices)", "Sharp joins with Al-terminated CuAl2(001) (what changes is the other conductor, and with it the match of the lattices)"], "method": {"structure": "Plane-wave PAW r²SCAN in our DFT code, at 0 K, with a smooth cutoff centred on 450 eV and no spin–orbit coupling. The slab has 56 atoms and 38 Å², with vacuum beyond it and a dipole correction. Its crystals share one plane lattice, at which each bulk was relaxed along the normal. Each lead's outer planes keep that bulk's spacing, and the upper ones move as one block. The rest was relaxed with 24 k-points in the plane and 0.2 eV of Gaussian smearing, without spin.", "search": "The learned potentials PET-MAD-XS and PET-MAD proposed forms, in 360 relaxations and short anneals. Those varied each crystal's translation and twin, and the number of each lead's atoms at its face (by whole formula units), which come from or go to its bulk. 2 of 2 independent searches ended within 0.01 J/m² of PET-MAD's lowest. r²SCAN relaxed 1 form, and the lowest that kept both leads' crystals whole is given. The faces, their terminations and orientation, and the repeat were chosen, and not searched. The interfaces were kept sharp, so mixing and reaction weren't tried.", "resistance": "Landauer transmission at zero bias between two semi-infinite perfect crystals, from plane-wave PAW DFT in our DFT code, in r²SCAN, PBEsol and LAK (the meta-GGA of Lebeda, Aschebrock and Kümmel), all on one structure. The junction's potential comes from a slab of 106 atoms, with about 15 Å or more of each crystal, k-points that span 38 Å or more, a Gaussian smearing of 0.1 eV and no search for lower electronic states. Each crystal's potential comes from a bulk run of its own. The plane waves fade out smoothly around 450 eV in r²SCAN, 360 eV in PBEsol and 570 eV in LAK. The conductance per area, G, is averaged over the electrons' energies at 300 K, with the atoms at rest, and is summed over 130 inequivalent k-points in r²SCAN, on a fixed mesh of 16×16. With G₁ and G₂ the perfect crystals' ballistic conductances, the specific resistance is 1/G − (1/G₁ + 1/G₂)/2, a formula that takes the arriving electrons' directions to be randomised. 1 fΩ m² is 10⁻¹⁵ Ω m².", "adhesion": "The work of adhesion parts two materials. A bare lead is left with a perfect, pure face, for which any atoms come from or go to its bulk. Each half keeps the stack's plane lattice, and was shaken and relaxed by r²SCAN, with no search for reconstructions. The energies are single points with 46 k-points and 0.15 eV of smearing, extrapolated to none, each with a search for lower electronic states, which tries other magnetic orders in r²SCAN only. PBEsol and RPBE use r²SCAN's structures, scaled evenly to their own mean volume of the two leads."}, "checks_and_errors": {"resistance": "This method missed its lab check. On sharp joins of 27 pairs of elemental metals, the main method differed from the resistances measured in cold, mostly sputtered multilayers by a factor of 1.8 on average, with 16 too high, and several off by over threefold. A magnet counted by a quarter of the sum of its two spins' resistances. Without the 4 pairs that mix most in those samples the mean factor was 1.6. Where two pairs' measurements differ by over 75%, it ordered them rightly 83% of the time. Through a layer of h-BN it was many orders of magnitude under the one measurement, whose transferred sheet may not have been in clean contact. We found no usable measurement for a conducting liner, a residue or a compound's join. As a second code, SIESTA with TBtrans repeated 88 of our smaller junctions in PBEsol, on the same structures and by the same formula. Of those, 53 had a liner or residue, and 81 were drawn at random. It gave no result on 2 more. It hadn't finished 2 more. Our DFT code's whole resistance differed from SIESTA's by a median 1.9%, and by at most 17%.", "adhesion": "Works of adhesion missed our lab check, on 12 similar pairs, nearly all with Cu. Clean cells at 0 K differed from the measurements, most of which were made hot, by 99% of their size on average (10 too high).", "our_tests_of_these_stacks": "In 12 stacks, longer leads with refined k-points moved the resistance by under 4%, but by 9% through graphene. In eight, denser k-points moved the work by under 1%. Relaxing 4 Å more of each lead moved the work by up to 3%, and the resistance by up to 4% in six joins and by 5, 9 and 21% through three crystalline films. In 12 joins drawn at random, a search of twice the effort from another seed found a form over 0.01 J/m² lower once, by 0.02 J/m². Another orientation can change both values far more. ", "limits": "A real join is often rough, mixed or contaminated. A small repeat has no widely spaced misfit dislocations, and fixes the crystals' orientation and strain."}, "layers_in_r²SCAN": {"lower Mo": {"crystal": "bcc", "surface_cells": 4, "principal_strains_in_the_plane_percent": [-2.4, -2.4], "strain_along_the_normal_percent": 1.7}, "upper CuAl2": {"crystal": "θ phase", "surface_cells": 1, "principal_strains_in_the_plane_percent": [2.5, 2.5], "strain_along_the_normal_percent": -1.4, "least_angle_between_its_closest_rows_and_those_of_the_crystal_below_deg": 45}, "atoms_added_to_the_lower_and_the_upper_lead's_perfect_face": [0, 0]}, "resistance": {"by_method": {"r²SCAN": {"specific_resistance_fOhm_m2": 4.5, "conductance_per_fOhm_m2": 0.1867, "perfect_crystal's_ballistic_conductance_per_fOhm_m2": {"lower Mo": 1.3, "upper CuAl2": 1.06}, "percent_of_channels_reflected": {"lower Mo": 85.6, "upper CuAl2": 82.4}, "percent_that_must_reflect_for_want_of_a_channel_at_the_same_wavevector_of_this_cell": {"lower Mo": 52.0, "upper CuAl2": 41.0}, "change_in_the_resistance_on_every_other_k_point_percent": -2.6}, "PBEsol": {"specific_resistance_fOhm_m2": 4.33, "conductance_per_fOhm_m2": 0.1936, "perfect_crystal's_ballistic_conductance_per_fOhm_m2": {"lower Mo": 1.34, "upper CuAl2": 1.09}, "percent_of_channels_reflected": {"lower Mo": 85.5, "upper CuAl2": 82.3}, "percent_that_must_reflect_for_want_of_a_channel_at_the_same_wavevector_of_this_cell": {"lower Mo": 51.0, "upper CuAl2": 41.0}, "change_in_the_resistance_on_every_other_k_point_percent": -0.3}, "LAK": {"specific_resistance_fOhm_m2": 4.81, "conductance_per_fOhm_m2": 0.1757, "perfect_crystal's_ballistic_conductance_per_fOhm_m2": {"lower Mo": 1.25, "upper CuAl2": 1.04}, "percent_of_channels_reflected": {"lower Mo": 86.0, "upper CuAl2": 83.2}, "percent_that_must_reflect_for_want_of_a_channel_at_the_same_wavevector_of_this_cell": {"lower Mo": 53.0, "upper CuAl2": 44.0}, "change_in_the_resistance_on_every_other_k_point_percent": -3.7}}, "range_across_methods_as_percent_of_their_mean": 10.6, "what_it_adds_to_a_via_of_10_by_10_nm_in_r²SCAN_ohm": 45.0, "specific_resistance_if_the_join_scattered_every_electron_at_random_from_r²SCAN's_leads_fOhm_m2": 0.857}, "adhesion": {"lower Mo | upper CuAl2": {"work_of_adhesion_J_m2": {"r²SCAN": 4.48, "PBEsol": 4.61, "RPBE": 3.86}, "work_functions_of_the_parted_faces_in_r²SCAN_eV": {"lower half": 4.12, "upper half": 4.12}}}, "with_copper_for_comparison": {"Cu(111) | Mo(001)": {"specific_resistance_fOhm_m2": {"r²SCAN": 0.816, "PBEsol": 0.803, "LAK": 0.829}, "work_of_adhesion_J_m2": {"r²SCAN": 3.32, "PBEsol": 3.56, "RPBE": 2.63}}}, "bonds_and_charges_in_r²SCAN": {"lower Mo | upper CuAl2": {"spacing_of_the_two_first_layers_A": 1.62, "their_ranges_of_heights_A": [0.11, 0.0], "pairs_of_the_two_materials": {"Mo-Al": {"shortest_A": 2.68, "within_3.19_A": {"per_nm2": 52.9, "mean_A": 2.8}}, "Mo-Cu": {"shortest_A": 2.95, "within_3.32_A": {"per_nm2": 5.3, "mean_A": 2.95}}}, "atoms_at_the_interface": {"lower Mo": {"Mo": {"atoms": 4, "mean_bader_charge_e": -0.65, "mean_hirshfeld_moment_muB": 0.02}}, "upper CuAl2": {"Al": {"atoms": 4, "mean_bader_charge_e": 1.09, "mean_hirshfeld_moment_muB": 0.0}}}}, "the leads' deeper relaxed planes": {"lower Mo": {"Mo": {"atoms": 12, "mean_bader_charge_e": 0.02, "mean_hirshfeld_moment_muB": 0.0}}, "upper CuAl2": {"Cu": {"atoms": 4, "mean_bader_charge_e": -1.73, "mean_hirshfeld_moment_muB": 0.0}, "Al": {"atoms": 8, "mean_bader_charge_e": 0.84, "mean_hirshfeld_moment_muB": 0.0}}}, "net_bader_charge_e_per_nm2": {"lower Mo": -6.2, "upper CuAl2": 6.2}}, "notes": ["r²SCAN found moments of up to 0.7 μB in the stack and 0.7 μB in the lower half, counting the slab's far faces. The other methods' single points lost them, so those moments may be an artefact of r²SCAN."], "structure": {"about": "The relaxed slab. Its first 12 atoms and its next 12 are perfect crystal, which the lower and the upper lead continue.", "cell_A": [[6.1515, 0.0, 0.0], [0.0, 6.1515, 0.0], [0.0, 0.0, 34.0]], "atoms_A": [["Mo", 4.614, 4.614, 9.704], ["Mo", 4.614, 1.538, 9.704], ["Mo", 1.538, 4.614, 9.704], ["Mo", 1.538, 1.538, 9.704], ["Mo", 3.076, 3.076, 8.102], ["Mo", 3.076, 0.0, 8.102], ["Mo", 0.0, 3.076, 8.102], ["Mo", 0.0, 0.0, 8.102], ["Mo", 1.538, 1.538, 6.5], ["Mo", 1.538, 4.614, 6.5], ["Mo", 4.614, 1.538, 6.5], ["Mo", 4.614, 4.614, 6.5], ["Cu", 1.535, 4.63, 23.83], ["Cu", 4.611, 1.554, 23.83], ["Al", 3.638, 3.657, 25.013], ["Al", 5.583, 5.602, 25.013], ["Al", 2.507, 0.581, 25.013], ["Al", 0.562, 2.527, 25.013], ["Cu", 4.611, 1.554, 26.196], ["Cu", 1.535, 4.63, 26.196], ["Al", 0.562, 0.581, 27.379], ["Al", 2.507, 2.527, 27.379], ["Al", 5.583, 3.657, 27.379], ["Al", 3.638, 5.602, 27.379], ["Mo", 4.613, 4.616, 15.99], ["Mo", 4.613, 1.541, 16.094], ["Mo", 1.537, 4.616, 16.095], ["Mo", 1.538, 1.54, 15.989], ["Mo", 3.078, 3.079, 14.516], ["Mo", 3.074, 0.003, 14.516], ["Mo", 0.002, 3.076, 14.516], ["Mo", -0.002, 0.0, 14.516], ["Mo", 1.538, 1.539, 12.899], ["Mo", 1.538, 4.615, 12.908], ["Mo", 4.614, 1.539, 12.908], ["Mo", 4.614, 4.615, 12.899], ["Mo", 0.0, 0.001, 11.332], ["Mo", 0.0, 3.077, 11.331], ["Mo", 3.076, 0.0, 11.332], ["Mo", 3.076, 3.076, 11.332], ["Al", -0.001, 0.005, 17.667], ["Al", 3.074, 3.077, 17.667], ["Al", 0.0, 3.08, 17.666], ["Al", 3.077, 0.002, 17.666], ["Cu", 1.536, 4.62, 19.048], ["Cu", 4.613, 1.545, 19.047], ["Al", 3.632, 3.644, 20.346], ["Al", 5.592, 5.603, 20.348], ["Al", 2.515, 0.57, 20.348], ["Al", 0.557, 2.526, 20.351], ["Cu", 4.611, 1.549, 21.458], ["Cu", 1.536, 4.625, 21.459], ["Al", 0.558, 0.573, 22.645], ["Al", 2.513, 2.53, 22.646], ["Al", 5.588, 3.648, 22.647], ["Al", 3.634, 5.606, 22.648]]}, "run_times": ["r²SCAN relaxation of a bulk crystal, in our DFT code, 2 runs (1 to 6 atoms): 9 to 35 s each on 16 vCPUs (AMD EPYC).", "r²SCAN relaxation of the bulk crystals on their common plane lattice, in our DFT code (6 atoms): 59 s on 16 vCPUs (AMD EPYC).", "search for the stack's forms with the learned potentials PET-MAD-XS and PET-MAD, 2 runs (56 atoms): 235 to 337 s each on 16 vCPUs (AMD EPYC, Intel Xeon).", "r²SCAN relaxation of the stack, in our DFT code (56 atoms): 11 s on one H200.", "r²SCAN single point, in our DFT code (56 atoms): 117 s on one H200.", "r²SCAN relaxation of one of the parted halves, in our DFT code, 2 runs (28 atoms): 30 to 108 s each on 16 vCPUs (AMD EPYC).", "r²SCAN single point, in our DFT code, 2 runs (28 atoms): 171 to 1,639 s each on 16 vCPUs (AMD EPYC).", "PBEsol relaxation of a bulk crystal, in our DFT code, 2 runs (1 to 6 atoms): 12 to 99 s each on 16 vCPUs (AMD EPYC, Intel Xeon).", "PBEsol single point, in our DFT code, 2 runs (28 atoms): 89 to 150 s each on 16 vCPUs (AMD EPYC).", "RPBE relaxation of a bulk crystal, in our DFT code, 2 runs (1 to 6 atoms): 11 to 32 s each on 16 vCPUs (AMD EPYC).", "RPBE single point, in our DFT code, 2 runs (28 atoms): 98 to 145 s each on 16 vCPUs (AMD EPYC).", "PBEsol single point, in our DFT code (56 atoms): 15 s on one H200.", "RPBE single point, in our DFT code (56 atoms): 21 s on one H200.", "r²SCAN transmission in our DFT code (106 atoms): 40 s on one H200.", "PBEsol transmission in our DFT code (106 atoms): 40 s on one H200.", "LAK transmission in our DFT code (106 atoms): 45 s on one H200."]}